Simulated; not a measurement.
{"material": "Li2Pd", "space_group": "P6/mmm (191)", "method": "Plane-wave PAW DFT in our DFT code, on a perfect, fully ordered crystal, which may really be disordered, or stable only at another pressure or temperature. The main method, r²SCAN, relaxed it at 0 K within its space group, and searched its primitive cell for a lower electronic or magnetic state. Its Fermi surface is in r²SCAN, PBEsol, LAK (the meta-GGA of Lebeda, Aschebrock and Kümmel), HSE06 and r²SCAN with spin–orbit coupling, all from that structure and any moments, with no further search. Spin–orbit coupling is left out unless it's named. The interpolated bands were cut into sheets at a row of energies, for a thermal mean at 295 K, and Chambers's formula was summed over the electrons' semiclassical orbits on them, without magnetic breakdown. Except in any section on phonons, the scattering isn't calculated. Every state is assumed to have either the same mean free path λ or the same relaxation time, whose size then cancels from the weak-field Hall coefficient.", "definitions": "The Hall tensor R is that of E = (R B) × J, and is negative for electrons. Its mean is a third of its trace. The Hall density is 1/|eR|, from that mean, and counts the carriers only for a single round pocket. ρλ is the resistivity times an equal path, and its mean is that of the mean conductivity. The Hall mobility is the size of the mean R over the mean resistivity, so in an anisotropic metal it mixes directions. It's left out where the anisotropy is extreme, or puts it above the mobility for every choice of axes. The ballistic conductance is per area of the named plane. x lies along a, y in the plane of a and b, and z at right angles to both.", "tests": "Our tests, as shares of a Hall tensor's largest component (or of 0.5e-10 m³/C, if that is more), for assumed scattering: in the main method, finer meshes and sheets moved about 4,000 metals' tensors at 0 K by a median 0.3%, about one in 100 by over 10%, and the worst by 56%. Our own sum over the triangles stands in for the orbits where the usual sheets failed, where ρλ differs over tenfold between directions, or where the tensors at 0 and 295 K lie very far apart. In PBEsol, VASP with BoltzTraP2 repeated 131 cells of up to 8 atoms within a median 2.5% for equal paths and 5% for equal times, though a tenth were over about 20% off, and the worst 73%. The finer settings moved the mean transverse magnetoresistance at 100 T nm by a median 0.3% of itself and up to 20%, where it's over 0.001%. HSE06's k-mesh is twice as coarse as the others', and neither it nor the phonons' meshes were tested.", "lab_check": "Our Hall coefficients missed their lab check, which was fixed beforehand for equal paths. In 15 nonmagnetic compounds at room temperature, two of them silicides and none an aluminide, the main method's differed from the measured ones by a median 59%, with one sign wrong, and 5 of 14 elements' signs were wrong too. For equal times the compounds' differed by 57%, with no sign wrong. With the phonons' own scattering they differed by 39%, with no sign wrong, in the 14 that gave a value. Most of the measurements are of films or were read off figures, and three doubtful ones were left out. Other studies of three of our worst misses, which we looked for only afterwards, differ from those used by up to tenfold and lie nearer to ours, so these figures may overstate our errors up to twofold.", "series": ["The Li–Pd system: Hall coefficients"], "doubts": ["Some of these results are doubtful; see the notes after them."], "with_the_phonons'_scattering": {"method": "The linearised Boltzmann equation was solved at 295 K, at each functional's own 0 K lattice and without spin–orbit coupling, with harmonic phonons and their couplings from density-functional perturbation theory. It leaves out thermal expansion, anharmonicity, defects and all other scattering. The mean free path is ρλ over the resistivity, averaged over three axes.", "no_result": {"r²SCAN": "Its harmonic phonons have imaginary modes, of up to 14i meV, beside which the scattering has no converged value.", "PBEsol": "Its harmonic phonons have imaginary modes, of up to 12i meV, beside which the scattering has no converged value.", "RPBE": "Its harmonic phonons have imaginary modes, of up to 14i meV, beside which the scattering has no converged value."}}, "Hall_coefficient_at_295_K_for_assumed_scattering_1e-10_m3_C": {"r²SCAN": {"equal_mean_free_paths": {"field along a": -1.66, "field along c": -3.33, "mean": -2.22}, "equal_relaxation_times": {"field along a": -0.994, "field along c": -0.447, "mean": -0.812}}, "PBEsol": {"equal_mean_free_paths": {"field along a": -1.69, "field along c": -3.39, "mean": -2.26}, "equal_relaxation_times": {"field along a": -1.01, "field along c": -0.331, "mean": -0.783}}, "LAK": {"equal_mean_free_paths": {"field along a": -1.6, "field along c": -3.19, "mean": -2.13}, "equal_relaxation_times": {"field along a": -0.971, "field along c": -0.447, "mean": -0.797}}, "HSE06": {"equal_mean_free_paths": {"field along a": -1.62, "field along c": -3.04, "mean": -2.1}, "equal_relaxation_times": {"field along a": -1.05, "field along c": -0.665, "mean": -0.921}}, "r²SCAN with spin–orbit coupling": {"equal_mean_free_paths": {"field along a": -1.67, "field along c": -3.33, "mean": -2.22}, "equal_relaxation_times": {"field along a": -1.01, "field along c": -0.405, "mean": -0.807}}}, "its_mean_for_equal_paths": {"sign": "All 5 methods with a value have it negative, though they share that assumption.", "range_across_methods_1e-10_m3_C": 0.16, "as_percent_of_their_mean_size": 7.3}, "from_that_mean": {"r²SCAN": {"sign": "as of electrons", "Hall_density_1e22_per_cm3": 2.82, "Hall_density_per_atom": 0.389, "Hall_mobility_for_each_nm_of_path_cm2_V_s": 1.74}, "PBEsol": {"sign": "as of electrons", "Hall_density_1e22_per_cm3": 2.77, "Hall_density_per_atom": 0.382, "Hall_mobility_for_each_nm_of_path_cm2_V_s": 1.76}, "LAK": {"sign": "as of electrons", "Hall_density_1e22_per_cm3": 2.93, "Hall_density_per_atom": 0.405, "Hall_mobility_for_each_nm_of_path_cm2_V_s": 1.7}, "HSE06": {"sign": "as of electrons", "Hall_density_1e22_per_cm3": 2.97, "Hall_density_per_atom": 0.411, "Hall_mobility_for_each_nm_of_path_cm2_V_s": 1.66}, "r²SCAN with spin–orbit coupling": {"sign": "as of electrons", "Hall_density_1e22_per_cm3": 2.81, "Hall_density_per_atom": 0.388, "Hall_mobility_for_each_nm_of_path_cm2_V_s": 1.74}}, "by_band_in_r²SCAN_for_equal_paths": {"about": "The bands near the Fermi level, upwards in energy, but for those with next to no part. Two that a screw axis sticks together on a face of the zone count as one.", "bands": [{"percent_of_the_conductivity": 43.5, "part_of_the_mean_Hall_coefficient_1e-10_m3_C": -0.012}, {"percent_of_the_conductivity": 49.8, "part_of_the_mean_Hall_coefficient_1e-10_m3_C": -0.875}, {"percent_of_the_conductivity": 6.8, "part_of_the_mean_Hall_coefficient_1e-10_m3_C": -1.33}]}, "magnetoresistance": {"about": "The rise of the resistivity in a field, in % and to no finer than 0.001, for equal paths. It depends only on the field times the path. A mean is over fields and currents along x, y and z. These values have no lab check.", "transverse_mean": {"r²SCAN": {"100 T nm": 0.35, "1000 T nm": 17.0}, "PBEsol": {"100 T nm": 0.35, "1000 T nm": 17.0}, "LAK": {"100 T nm": 0.35, "1000 T nm": 17.0}, "HSE06": {"100 T nm": 0.34, "1000 T nm": 16.0}, "r²SCAN with spin–orbit coupling": {"100 T nm": 0.33, "1000 T nm": 17.0}}, "longitudinal_mean": {"r²SCAN": {"100 T nm": 0.15, "1000 T nm": 6.8}, "PBEsol": {"100 T nm": 0.15, "1000 T nm": 6.9}, "LAK": {"100 T nm": 0.15, "1000 T nm": 6.8}, "HSE06": {"100 T nm": 0.14, "1000 T nm": 6.6}, "r²SCAN with spin–orbit coupling": {"100 T nm": 0.14, "1000 T nm": 6.8}}, "in_r²SCAN_at_100_T_nm": {"field along x": {"current along x": 0.21, "current along y": 0.58, "current along z": 0.029}, "field along y": {"current along x": 0.58, "current along y": 0.21, "current along z": 0.029}, "field along z": {"current along x": 0.44, "current along y": 0.44, "current along z": 0.013}}}, "Fermi_surface": {"r²SCAN": {"rho_lambda_1e-16_ohm_m2": {"along a": 20.3, "along c": 7.32, "mean": 12.7}, "mean_speed_1e5_m_s": 9.56, "ballistic_conductance_1e15_S_m2": {"(0001)": 0.83, "(10-10)": 0.415, "(11-20)": 0.4, "(10-11)": 0.716}}, "PBEsol": {"rho_lambda_1e-16_ohm_m2": {"along a": 20.6, "along c": 7.29, "mean": 12.8}, "mean_speed_1e5_m_s": 8.93, "ballistic_conductance_1e15_S_m2": {"(0001)": 0.832, "(10-10)": 0.409, "(11-20)": 0.395, "(10-11)": 0.716}}, "LAK": {"rho_lambda_1e-16_ohm_m2": {"along a": 19.3, "along c": 7.35, "mean": 12.5}, "mean_speed_1e5_m_s": 9.62, "ballistic_conductance_1e15_S_m2": {"(0001)": 0.835, "(10-10)": 0.433, "(11-20)": 0.419, "(10-11)": 0.723}}, "HSE06": {"rho_lambda_1e-16_ohm_m2": {"along a": 19.4, "along c": 7.43, "mean": 12.6}, "mean_speed_1e5_m_s": 10.8, "ballistic_conductance_1e15_S_m2": {"(0001)": 0.824, "(10-10)": 0.435, "(11-20)": 0.419, "(10-11)": 0.717}}, "r²SCAN with spin–orbit coupling": {"rho_lambda_1e-16_ohm_m2": {"along a": 20.4, "along c": 7.31, "mean": 12.8}, "mean_speed_1e5_m_s": 9.51, "ballistic_conductance_1e15_S_m2": {"(0001)": 0.83, "(10-10)": 0.411, "(11-20)": 0.398, "(10-11)": 0.715}}}, "at_0_K": {"Hall_coefficient_1e-10_m3_C": {"r²SCAN": {"equal_mean_free_paths": {"field along a": -1.66, "field along c": -3.33, "mean": -2.22}, "equal_relaxation_times": {"field along a": -0.994, "field along c": -0.449, "mean": -0.812}}}, "largest_change_of_a_component_with_finer_meshes_and_sheets_in_r²SCAN": {"equal_mean_free_paths": {"1e-10_m3_C": 0.007, "percent_of_the_largest_component": 0.2}, "equal_relaxation_times": {"1e-10_m3_C": 0.002, "percent_of_the_largest_component": 0.2}}}, "copper_calculated_likewise": {"Hall_coefficient_at_295_K_1e-10_m3_C": {"with_the_phonons'_scattering": {"r²SCAN": -0.399, "PBEsol": -0.389, "RPBE": -0.477}, "equal_mean_free_paths": {"r²SCAN": -0.357, "PBEsol": -0.358, "LAK": -0.35, "HSE06": -0.375}, "equal_relaxation_times": {"r²SCAN": -0.452, "PBEsol": -0.453, "LAK": -0.444, "HSE06": -0.472}}, "transverse_magnetoresistance_at_100_T_nm_percent": {"r²SCAN": 0.027, "PBEsol": 0.027, "LAK": 0.027, "HSE06": 0.028}}, "structure_in_r²SCAN": {"conventional_cell": {"lengths_A": [4.2259, 4.2259, 2.6814], "angles_deg": [90.0, 90.0, 120.0]}, "primitive_vectors_A": [[4.2259, 0.0, 0.0], [-2.1129, 3.6597, 0.0], [0.0, 0.0, 2.6814]], "fractional_sites": [["Li", 0.3333, 0.6667, 0.0], ["Li", 0.6667, 0.3333, 0.0], ["Pd", 0.0, 0.0, 0.5]]}, "notes_on_the_results": {"doubts": ["Its lattice has imaginary harmonic phonons at 295 K in r²SCAN, PBEsol and RPBE, of up to 14i meV. Whether the real crystal keeps this structure wasn't calculated. In r²SCAN, PBEsol and RPBE the program warned that its phonons hadn't converged with their meshes.", "In r²SCAN its ρλ differs 2.8-fold between directions, so a polycrystal's Hall coefficient can lie far from this mean."]}, "run_times": ["r²SCAN relaxation of the crystal, with a search for lower electronic states, in our DFT code (3 atoms): 25 s on 32 vCPUs (Intel Xeon).", "r²SCAN Fermi sheets at 295 K, with their orbits in a magnetic field, in our DFT code (3 atoms): 187 s on 16 vCPUs (AMD EPYC 9755).", "r²SCAN Fermi sheets at 0 K, with their orbits in a magnetic field, in our DFT code, 2 runs (3 atoms): 16 s each on 16 vCPUs (AMD EPYC, AMD EPYC 9755).", "PBEsol Fermi sheets at 295 K, with their orbits in a magnetic field, in our DFT code (3 atoms): 130 s on 16 vCPUs (AMD EPYC 9755).", "LAK Fermi sheets at 295 K, with their orbits in a magnetic field, in our DFT code (3 atoms): 76 s on 16 vCPUs (Intel Xeon).", "HSE06 Fermi sheets at 295 K, with their orbits in a magnetic field, in our DFT code (3 atoms): 77 s on 16 vCPUs (Intel Xeon).", "r²SCAN with spin–orbit coupling Fermi sheets at 295 K, with their orbits in a magnetic field, in our DFT code (3 atoms): 39 s on 16 vCPUs (Intel Xeon).", "r²SCAN phonons and their Hall coefficient, in our DFT code (3 atoms): 357 s on 32 vCPUs (AMD EPYC).", "PBEsol relaxation of the crystal, with a search for lower electronic states, in our DFT code (3 atoms): 28 s on 32 vCPUs (AMD EPYC 9755).", "PBEsol phonons and their Hall coefficient, in our DFT code (3 atoms): 309 s on 32 vCPUs (AMD EPYC).", "RPBE relaxation of the crystal, with a search for lower electronic states, in our DFT code (3 atoms): 16 s on 32 vCPUs (AMD EPYC).", "RPBE phonons and their Hall coefficient, in our DFT code (3 atoms): 149 s on 32 vCPUs (AMD EPYC)."]}